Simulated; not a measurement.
{"formula": "AgBiOSe", "space_group": "P4/nmm", "property": "spin–orbit splittings at the band edges", "method": {"name": "r²SCAN with spin–orbit coupling", "program": "dft", "known_error": "In our tests on 11 semiconductors with no atom heavier than tellurium, r²SCAN's split-off energies were typically 5% under the measured ones (in Carrier and Wei, arXiv:cond-mat/0403409), while its gaps are usually too narrow, and its spin splittings have had only one test against measurement (Sakano et al., arXiv:1205.3005)."}, "notes": ["The bands, and so the gap, were made self-consistent with spin–orbit coupling, with no atom moved.", "The crystal has an inversion, which with time reversal keeps every level twofold, so no band's spins are split.", "Coordinates of k are in the reciprocal axes of the conventional cell.", "The remaining notes are on the crystal's structure and ground state.", "The ground state's two gaps alone don't show whether spin–orbit coupling has inverted the bands.", "r²SCAN puts Cu's and Ag's filled d levels too high, so such a compound's gap is typically 0.6 to 1.1 eV too narrow, and can close.", "With spin–orbit coupling a gap in r²SCAN is usually too narrow, unless the bands are inverted, so it needn't be nearer the real one than the gap without."], "caution": "Some of these results are doubtful; see the notes after them.", "values": {"r²SCAN_gap_without_the_coupling_eV": 0.75, "r²SCAN_gap_with_the_coupling_eV": 0.54, "valence_top_at": "near k = (0.19, 0.19, 0)", "conduction_bottom_at": "Z", "valence_spin_splitting_meV": 0, "valence_spin_splitting_coefficient_α_eV_Å": 0, "conduction_spin_splitting_meV": 0, "conduction_spin_splitting_coefficient_α_eV_Å": 0}, "measured": ["Measured: band gap 0.95 eV (powder, diffuse reflectance).", "Measured: band gap 0.96 eV (powder, optical characterization)."], "structure": {"origin_choice": 2, "cell": {"a": 3.992, "c": 9.575}, "sites": [["Ag", "2a", 0.75, 0.25, 0], ["Bi", "2c", 0.25, 0.25, 0.3716], ["O", "2b", 0.75, 0.25, 0.5], ["Se", "2c", 0.25, 0.25, 0.7982]], "relaxed_in": "r²SCAN", "starting_structure": "a calculated one, made by putting other elements into a structure from the Materials Project or the Crystallography Open Database and relaxing it with the learned potential PET-OMat"}, "ground_state": {"method": "r²SCAN", "program": "dft", "energy_above_hull_meV_per_atom": 0, "magnetic_order": "none"}, "notes_on_the_results": {"notes": ["In so narrow a gap the coupling may have inverted the bands, which this calculation doesn't check.", "Without the coupling, neither edge is a threefold level that lies clear of the other bands, so no split-off energy is given."]}, "run_times": {"this_property": ["r²SCAN+SOC single point with band energies (8 atoms, 100 k-points, with a search for the band edges over many further k-points): 14 s on 16 vCPUs (Intel Xeon)."]}}